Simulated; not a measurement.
{"formula": "NaTl2InBr4", "space_group": "P2/m", "property": "effective masses", "method": {"name": "r²SCAN+rVV10 without spin–orbit coupling or phonons, as the bare bands' conductivity masses, averaged over each edge's carriers at 300 K", "program": "The DFT code and BoltzTraP2 26.3.1", "known_error": "In our tests against HSE06 with spin–orbit coupling, r²SCAN's mean masses were 8% off for the electrons of 12 semiconductors and 13% off for the holes of nine, which were mostly too light."}, "notes": ["A carrier's mass is the harmonic mean over directions.", "The distance to the next band is the least at one k-point, among the states within 0.1 eV of the edge.", "Spin–orbit coupling on its heavy atoms can change the masses markedly.", "Coordinates of k are in the reciprocal axes of the conventional cell.", "The remaining notes are on the crystal's structure and ground state.", "Without spin–orbit coupling, the gap in r²SCAN+rVV10 of a halide of Tl or Pb is typically about 10% too narrow.", "With spin–orbit coupling a gap in r²SCAN+rVV10 is usually too narrow, so it needn't be nearer the real one than the gap without."], "structure": {"cell": {"a": 7.893, "b": 4.485, "c": 7.942, "beta": 108.67}, "sites": [["Na", "1a", 0, 0, 0], ["Tl", "1e", 0.5, 0.5, 0], ["Tl", "1g", 0.5, 0, 0.5], ["In", "1f", 0, 0.5, 0.5], ["Br", "2m", 0.2343, 0, 0.7617], ["Br", "2n", 0.2263, 0.5, 0.2282]], "relaxed_in": "r²SCAN+rVV10", "starting_structure": "a calculated one from the Alexandria database"}, "values": {"electron_mass_mₑ": 0.36, "electron_masses_by_direction_mₑ": {"along b": 0.3, "along [101]": 0.32, "along [10−1]": 0.49}, "electron_density_of_states_mass_mₑ": 0.46, "effective_density_of_conduction_states_at_300_K_per_cm3": 7.8e+18, "conduction_bottom_at": "zone-boundary point k = (0.5, 0.5, −0.5)", "distance_to_the_next_conduction_band_eV": 0.0, "hole_mass_mₑ": 0.34, "hole_masses_by_direction_mₑ": {"at 12° from the normal to the bc plane": 0.31, "along b": 0.35, "at 12° from c": 0.36}, "hole_density_of_states_mass_mₑ": 0.34, "effective_density_of_valence_states_at_300_K_per_cm3": 4.9e+18, "valence_top_at": "Γ", "distance_to_the_next_valence_band_eV": 2.35}, "ground_state": {"method": "r²SCAN+rVV10", "program": "dft", "energy_above_hull_meV_per_atom": 53, "magnetic_order": "none"}, "run_times": {"this_property": ["r²SCAN+rVV10 single point with band energies, 6 runs (8 atoms, 32 k-points): from 5 s (bands at 190 k-points) to 17 s (bands at 320 k-points) on 16 vCPUs (Intel Xeon), summing to 55 s.", "BoltzTraP2, band interpolation and Boltzmann transport (8 atoms, 3 bands, 601 irreducible k-points): 31 s on 4 vCPUs (Intel Xeon).", "Together these used 17 vCPU-minutes."]}}